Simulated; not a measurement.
{"formula": "TlCuZrF7", "space_group": "Cmcm", "property": "relaxed structure and formation energy", "method": {"name": "r²SCAN", "program": "our DFT code", "known_error": "On oxides and halides in our tests, it missed measured formation enthalpies by 0.07 eV per atom and volumes by 1% on average. Its competing phases and elements may have used any of our builds. Put on one zero, their energies agreed within 0.13 meV per atom in nine of ten, but about one magnetic run in fifty ended in another state."}, "notes": ["The values with spin–orbit coupling rest on a further run, with no atom moved and the spins started along c. All the others leave it out. In our tests on six compounds, our DFT code and VASP differed by 0.01 eV per atom on average in the coupling's effect on the formation energy.", "The hull is built from a list of measured and predicted phases of these elements, in the same method. Most of those were relaxed by a learned potential and then loosely by DFT, which in a few left the potential's cell as it was.", "In our tests the cohesive energies of 22 transition metals missed by 0.4 eV per atom on average, and a compound carries its elements' errors in proportion.", "Without spin–orbit coupling, which lowers free atoms of Tl, Pb, Bi and Po, the cohesive energy is too high.", "A label such as F1 counts that element's sites, in the structure's order.", "Our list of phases has no other structure of this formula, so none was compared.", "Its gap is called direct or indirect in the zone of the magnetic cell, which is twice as large as the crystal's primitive cell and folds its bands.", "r²SCAN can choose the wrong magnetic order, or give one to a crystal that really has none."], "caution": "Some of these results are doubtful; see the notes after them.", "structure": {"cell": {"a": 6.41, "b": 11.618, "c": 7.927}, "sites": [["Tl", "4a", 0, 0, 0], ["Cu", "4c", 0, 0.3195, 0.25], ["Zr", "4c", 0, 0.6812, 0.25], ["F", "4c", 0, 0.5069, 0.25], ["F", "8f", 0, 0.3066, 0.0066], ["F", "8g", 0.1967, 0.8342, 0.25], ["F", "8g", 0.1962, 0.1341, 0.25]], "relaxed_in": "r²SCAN", "before_relaxation": {"source": "a calculated one from the Open Quantum Materials Database", "space_group": "Cmcm", "cell": {"a": 6.459, "b": 10.804, "c": 7.908}, "sites": [["Tl", "4a", 0, 0, 0], ["Cu", "4c", 0, 0.312, 0.25], ["Zr", "4c", 0, 0.6882, 0.25], ["F", "4c", 0, 0.5015, 0.25], ["F", "8f", 0, 0.3017, 0.0071], ["F", "8g", 0.1889, 0.8496, 0.25], ["F", "8g", 0.1928, 0.137, 0.25]]}}, "values": {"formation_energy_eV_per_atom": -2.962, "energy_above_hull_meV_per_atom": 34, "cohesive_energy_eV_per_atom": 4.74, "band_gap_eV": 1.37, "gap_is_direct": true, "least_direct_gap_eV": 1.37, "density_g_per_cm3": 5.54, "volume_Å3_per_atom": 14.76, "magnetic_order": "antiferromagnetic", "kind_of_order_is_decided_in_this_method": true, "net_moment_μB_per_formula_unit": 0.0, "formation_energy_with_spin_orbit_eV_per_atom": -2.941, "band_gap_with_spin_orbit_eV": 1.36, "dimensions_of_bonding": 3, "is_polar": false, "nearest_neighbours_Å": {"Cu–F": 1.94, "Zr–F": 2.02, "Tl–F": 2.82}, "neighbours": {"Tl": "8 F (4 at 2.82 and 4 at 3.04 Å) [2 more F at 3.56 Å]", "Cu": "7 F (5 at 1.94 to 2.18 and 2 at 2.49 Å) [distorted CuF₇ pentagonal bipyramid]", "Zr": "7 F (3 at 2.02, 2 at 2.04 and 2 at 2.18 Å) [ZrF₇ pentagonal bipyramid]", "F1": "1 Zr at 2.02 Å and 1 Cu at 2.18 Å (Zr–F–Cu 180°)", "F2": "1 Cu at 1.94 Å and 1 Zr at 2.04 Å (Cu–F–Zr 172°)", "F3": "1 Cu at 1.95 Å, 1 Zr at 2.18 Å (Cu–F–Zr 120°) and 2 Tl at 3.04 Å", "F4": "1 Zr at 2.02 Å, 1 Cu at 2.49 Å (Zr–F–Cu 105°) and 2 Tl at 2.82 Å"}, "shortest_distances_of_other_pairs_Å": {"Cu–Zr": 3.59, "Tl–Tl": 3.96}, "lowest_mixture_of_other_formulas": [{"formula": "TlZrF5", "space_group": "P2_1/c", "share_of_atoms": 0.7, "formation_energy_eV_per_atom": -3.494, "structure_is_from": "the Materials Project"}, {"formula": "CuF2", "space_group": "P2_1/c", "share_of_atoms": 0.3, "formation_energy_eV_per_atom": -1.833, "structure_is_from": "the Materials Project"}], "energy_above_that_mixture_meV_per_atom": 34}, "notes_on_the_results": {"notes": ["DFT reaches this structure both by itself and after a learned potential has taken the relaxation's first steps. No distortion of lower symmetry was looked for, except any that an order of spins or orbitals brings, so the crystal may be unstable against one.", "Through its 8 F, Tl shares faces with 2 Tl, edges with 2 Cu and 2 Zr, and corners with 4 Cu and 4 Zr. Through its 7 F, Cu shares edges with 2 Tl and 2 Zr, and corners with 4 Tl and 3 Zr. Through its 7 F, Zr shares edges with 2 Tl and 2 Cu, and corners with 4 Tl and 3 Cu.", "The formation energy is relative to hcp Tl, fcc Cu, ω-Zr (lower in r²SCAN than its usual form) and F₂ molecules.", "Without a U, the gap in r²SCAN of a compound with moments on an open d shell can be several times too narrow."]}, "run_times": {"relaxation_and_ground_state": ["The learned potential PET-MAD, first guess at the structure, which DFT may not use (20 atoms): 29 s on 4 vCPUs (AMD EPYC).", "Our DFT code, r²SCAN single point, 7 runs (20 atoms): from 5 s (36 k-points, light settings) to 11 s (36 k-points, spin-polarised, light settings) on 4 vCPUs (AMD EPYC), summing to 60 s.", "Our DFT code, r²SCAN single point, 13 runs (spin-polarised, light settings): from 6 s (20 atoms, 96 k-points) to 55 s (40 atoms, 72 k-points) on 16 vCPUs, summing to 3.9 min.", "Our DFT code, r²SCAN relaxation, 6 runs (spin-polarised): from 5 s (20 atoms, 36 k-points, 2 steps) to 1.9 min (40 atoms, 72 k-points, 2 steps) on 16 vCPUs, summing to 3.4 min.", "Our DFT code, r²SCAN single point with band energies, 3 runs (40 atoms, spin-polarised): from 25 s (12 k-points, bands at 14 k-points) to 2.7 min (72 k-points, bands at 86 k-points) on 16 vCPUs (Intel Xeon), summing to 4.3 min.", "Our DFT code, r²SCAN+SOC single point with band energies (40 atoms, 12 k-points, bands at 14 k-points): 97 s on 16 vCPUs (Intel Xeon).", "Together these used 3.6 vCPU-hours."]}}